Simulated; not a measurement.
{"formula": "Mg3Ir", "space_group": "P6_3/mmc", "property": "electric field gradients and quadrupole couplings", "method": {"name": "r²SCAN", "program": "dft", "known_error": "These runs use's own PAW data, which differ from the ground state's."}, "notes": ["The gradients are for atoms at rest. Vzz is the tensor's principal value of largest size. A coupling is the size of eQVzz/h, for the isotope's tabulated quadrupole moment Q (Stone, IAEA, INDC(NDS)-0833, 2021). A site's number counts its element's sites in the structure's order.", "Spin–orbit coupling is left out, which can move the gradients at and beside Ir. In our tests it moved some heavy elements' by next to nothing, and Bi's in Bi₂Se₃ by over half.", "The remaining notes are on the crystal's structure and ground state.", "A real form can lie above another if it is made at high pressure or temperature. DFT can also misrank two forms, as r²SCAN puts rutile above anatase, and hcp Co above bcc."], "caution": "Some of these results are doubtful; see the notes after them.", "structure": {"cell": {"a": 4.551, "c": 8.207}, "sites": [["Mg", "2b", 0, 0, 0.25], ["Mg", "4f", "1/3", "2/3", 0.5779], ["Ir", "2c", "1/3", "2/3", 0.25]], "relaxed_in": "r²SCAN", "starting_structure": "a calculated one from the Materials Project"}, "values": {"sites": {"Mg1": {"Vzz_1e21_V_per_m2": 3.27, "asymmetry": 0.0, "isotope": "25Mg", "quadrupole_coupling_size_MHz": 15.8, "highest_NQR_line_MHz": 4.73}, "Mg2": {"Vzz_1e21_V_per_m2": -1.07, "asymmetry": 0.0, "isotope": "25Mg", "quadrupole_coupling_size_MHz": 5.17, "highest_NQR_line_MHz": 1.55}, "Ir": {"Vzz_1e21_V_per_m2": -3.46, "asymmetry": 0.0, "Vzz_axis": "along c (towards a neighbouring Mg)", "isotope": "191Ir", "quadrupole_coupling_size_MHz": 68.2, "highest_NQR_line_MHz": 34.1}}}, "ground_state": {"method": "r²SCAN", "program": "dft", "energy_above_hull_meV_per_atom": 16, "magnetic_order": "none"}, "notes_on_the_results": {"notes": ["At Ir, a coarser mesh of k-points changes the gradient by 24%.", "By Löwdin's projections in the DFT code, Ir's d orbitals hold 8.89 electrons, and dxy + dx²−y² − (dxz + dyz)/2 − dz² is −0.02, with z along the axis of Vzz. These counts move charge from anions to cations, so they compare only between sites with like neighbours, and to about 0.03 electron. A positive imbalance makes Vzz more positive, but uneven p orbitals, which aren't counted, often outweigh it.", "The gradient at Ir is less sure than the known error says.", "At Mg1 and Mg2, a coarser mesh of k-points may change the gradient by up to a quarter, or by 0.04 × 10²¹ V/m² where it is small.", "The remaining notes are on the crystal's structure and ground state.", "The crystal lies 16 meV per atom above another structure of this formula, one from the Materials Project in space group P6_3cm."]}, "run_times": {"this_property": ["r²SCAN single point with electric field gradients (8 atoms, 3,240 k-points): 72 s on 4 vCPUs (Intel Xeon).", "r²SCAN single point with electric field gradients on a coarser k-mesh as a check (8 atoms, 1,568 k-points): 21 s on 4 vCPUs (Intel Xeon).", "r²SCAN single point (8 atoms, 726 k-points): 10 s on 4 vCPUs (AMD EPYC).", "Together these used 6.9 vCPU-minutes."]}}